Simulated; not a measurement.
{"formula": "Hf2IrAl3", "space_group": "R-3m", "property": "relaxed structure and formation energy", "method": {"name": "r²SCAN", "program": "dft", "known_error": "On alloys and other crystals with few anions or none in our tests, it missed measured formation enthalpies by 0.05 eV per atom and volumes by 1.5% on average. Its competing phases and elements may have used any of our builds. Put on one zero, their energies agreed within 0.13 meV per atom in nine of ten, but about one magnetic run in fifty ended in another state."}, "notes": ["A learned potential took the relaxation's first steps, and DFT finished it. No distortion of lower symmetry was looked for, except any that an order of spins or orbitals brings, so the crystal may be unstable against one.", "The values with spin–orbit coupling rest on a further run, with no atom moved. All the others leave it out.", "The hull is built from a list of measured and predicted phases of these elements, in the same method. Most of those were relaxed by a learned potential and then loosely by DFT, which in a few left the potential's cell as it was.", "In our tests the cohesive energies of 22 transition metals missed by 0.4 eV per atom on average, and a compound carries its elements' errors in proportion.", "The states at the Fermi level are averaged over about 0.1 eV.", "The formation energy is relative to hcp Hf, fcc Ir and fcc Al."], "structure": {"cell": {"a": 5.224, "c": 12.642}, "sites": [["Hf", "6c", 0, 0, 0.3716], ["Ir", "3a", 0, 0, 0], ["Al", "9d", 0.5, 0, 0.5]], "relaxed_in": "r²SCAN", "before_relaxation": {"source": "a calculated one, made by putting other elements into a structure from the Materials Project or the Crystallography Open Database and relaxing it with the learned potential PET-OMat", "space_group": "R-3m", "cell": {"a": 5.256, "c": 12.676}, "sites": [["Hf", "6c", 0, 0, 0.3733], ["Ir", "3a", 0, 0, 0], ["Al", "9d", 0.5, 0, 0.5]]}}, "values": {"formation_energy_eV_per_atom": -0.782, "energy_above_hull_meV_per_atom": 5, "cohesive_energy_eV_per_atom": 5.89, "band_gap_eV": 0.0, "states_at_fermi_level_per_eV_per_atom": 0.5, "unenhanced_sommerfeld_coefficient_mJ_per_K2_per_mol_of_atoms": 1.17, "density_g_per_cm3": 10.51, "volume_Å3_per_atom": 16.6, "magnetic_order": "none", "formation_energy_with_spin_orbit_eV_per_atom": -0.788, "band_gap_with_spin_orbit_eV": 0.0, "states_at_fermi_level_with_spin_orbit_per_eV_per_atom": 0.48, "dimensions_of_bonding": 3, "is_polar": false, "nearest_neighbours_Å": {"Ir–Al": 2.59, "Hf–Al": 3.0}, "neighbours": {"Hf": "9 Al (3 at 3.00 and 6 at 3.08 Å), 3 Ir at 3.05 Å and 4 Hf (3 at 3.17 and 1 at 3.25 Å)", "Ir": "6 Al at 2.59 Å and 6 Hf at 3.05 Å [icosahedron]", "Al": "2 Ir at 2.59 Å, 4 Al at 2.61 Å and 6 Hf (2 at 3.00 and 4 at 3.08 Å) [icosahedron]"}, "lowest_mixture_of_other_formulas": [{"formula": "Hf6Al7", "space_group": "R-3m", "share_of_atoms": 0.419, "formation_energy_eV_per_atom": -0.489, "structure_is_from": "Alexandria"}, {"formula": "Hf3Ir4Al8", "space_group": "Fm-3m", "share_of_atoms": 0.403, "formation_energy_eV_per_atom": -0.942, "structure_is_from": "Alexandria"}, {"formula": "HfIrAl", "space_group": "Pnma", "share_of_atoms": 0.177, "formation_energy_eV_per_atom": -1.016, "structure_is_from": "OQMD"}], "energy_above_that_mixture_meV_per_atom": -17}, "notes_on_the_results": {"notes": ["The crystal lies 5 meV per atom above another structure of this formula, one from Alexandria in space group P6_3/mmc. That structure has a formation energy of −0.787 eV per atom and 16.6 Å³ per atom, and is listed with 12 atoms in its primitive cell. On its own mesh of k-points, that structure's gap is zero in r²SCAN.", "No lower state came from starting with parallel or opposed spins."]}, "run_times": {"relaxation_and_ground_state": ["r²SCAN single point, 10 runs: from 3 s (6 atoms, 7×7×7 k-mesh, light settings) to 20 s (12 atoms, 200 k-points, spin-polarised, light settings) on 4 vCPUs (AMD EPYC), summing to 1.8 min.", "r²SCAN single point, 2 runs (12 atoms, 200 k-points, spin-polarised, light settings): 12 to 14 s each on 16 vCPUs (AMD EPYC).", "r²SCAN relaxation (6 atoms, 7×7×7 k-mesh, 5 steps): 6 s on 4 vCPUs (AMD EPYC).", "r²SCAN single point with band energies (6 atoms, 448 k-points, bands at 247 k-points): 16 s on 4 vCPUs (AMD EPYC).", "r²SCAN single point with density of states (6 atoms, 6×6×6 k-mesh, 12×12×12 k-mesh for the density of states): 12 s on 4 vCPUs (AMD EPYC).", "r²SCAN+SOC single point with density of states (6 atoms, 6×6×6 k-mesh, 12×12×12 k-mesh for the density of states): 9 s on 16 vCPUs (AMD EPYC).", "Together these used 19 vCPU-minutes."]}}